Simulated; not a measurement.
{"formula": "Ce2UTaN6", "space_group": "P2_1/c", "property": "relaxed structure and formation energy", "method": {"name": "r²SCAN", "program": "dft", "known_error": "On compounds of Pa to Cm in our tests, with or without rVV10, it missed over 50 measured formation enthalpies by 0.07 to 0.08 eV per atom and 147 volumes by 2.2% on average. Its competing phases and elements may have used any of our builds. Put on one zero, their energies agreed within 0.13 meV per atom in nine of ten, but about one magnetic run in fifty ended in another state."}, "notes": ["A learned potential took the relaxation's first steps, and DFT finished it. No distortion of lower symmetry was looked for, except any that an order of spins or orbitals brings, so the crystal may be unstable against one.", "The values with spin–orbit coupling rest on a further run, with no atom moved and the spins started along c. All the others leave it out. With Pa to Cm we haven't tested the coupling's effect on the formation energy against measurement, and it can differ much between functionals and between programs.", "The hull is built from a list of measured and predicted phases of these elements, in the same method. Most of those were relaxed by a learned potential and then loosely by DFT, which in a few left the potential's cell as it was.", "In our tests the cohesive energies of 22 transition metals missed by 0.4 eV per atom on average, and a compound carries its elements' errors in proportion.", "In our tests the cohesive energies of Th to Cm missed by up to 1 eV per atom.", "A label such as N1 counts that element's sites, in the structure's order.", "The formation energy is relative to fcc Ce, α-U, bcc Ta and N₂ molecules.", "Our list of phases has no other structure of this formula, so none was compared.", "r²SCAN leaves the 4f electron of trivalent Ce at the Fermi level, which can make an insulator a metal. A partly filled 4f shell has several states in r²SCAN, and a calculation can end in one that is up to 0.1 eV per atom above the lowest.", "In our tests against measurement, r²SCAN bound U₂N₃ too strongly, by 0.12 to 0.15 eV per atom, though it had UN's formation energy right.", "Uranium has no stable isotope, so this crystal is radioactive.", "r²SCAN can give a metal moments that are too large, or that the real one lacks, and can choose the wrong order.", "The moment on Ce is the spin alone, without the orbital moment, which opposes the spin and is usually larger."], "caution": "Some of these results are doubtful; see the notes after them.", "values": {"formation_energy_eV_per_atom": -1.576, "energy_above_hull_meV_per_atom": 35, "cohesive_energy_eV_per_atom": 6.59, "band_gap_eV": 0.0, "states_at_fermi_level_per_eV_per_atom": 0.52, "unenhanced_sommerfeld_coefficient_mJ_per_K2_per_mol_of_atoms": 1.23, "density_g_per_cm3": 9.53, "volume_Å3_per_atom": 13.65, "magnetic_order": "ferromagnetic", "kind_of_order_is_decided_in_this_method": true, "net_moment_μB_per_formula_unit": 1.0, "formation_energy_with_spin_orbit_eV_per_atom": -1.602, "band_gap_with_spin_orbit_eV": 0.0, "states_at_fermi_level_with_spin_orbit_per_eV_per_atom": 0.54, "dimensions_of_bonding": 3, "is_polar": false, "nearest_neighbours_Å": {"Ta–N": 2.08, "U–N": 2.14, "Ce–N": 2.35}, "neighbours": {"Ce": "8 N at 2.35 to 2.95 Å, 4 U at 3.35 to 3.76 Å and 4 Ta at 3.35 to 3.76 Å [2 more N at 3.40 to 3.46 Å]", "U": "6 N (2 at 2.14, 2 at 2.18 and 2 at 2.19 Å) and 8 Ce at 3.35 to 3.76 Å [UN₆ octahedron]", "Ta": "6 N (2 at 2.08, 2 at 2.10 and 2 at 2.12 Å) and 8 Ce at 3.35 to 3.76 Å [TaN₆ octahedron]", "N1": "1 Ta at 2.10 Å, 1 U at 2.19 Å and 2 Ce at 2.35 and 2.56 Å", "N2": "1 Ta at 2.08 Å, 1 U at 2.18 Å and 3 Ce (1 at 2.40, 1 at 2.72 and 1 at 2.95 Å)", "N3": "1 Ta at 2.12 Å, 1 U at 2.14 Å and 3 Ce (1 at 2.41, 1 at 2.75 and 1 at 2.91 Å)"}, "lowest_mixture_of_other_formulas": [{"formula": "CeTaN3", "space_group": "Pnma", "share_of_atoms": 0.5, "formation_energy_eV_per_atom": -1.554, "structure_is_from": "our own calculations"}, {"formula": "Ce2UN4", "space_group": "Pbam", "share_of_atoms": 0.2, "formation_energy_eV_per_atom": -1.713, "structure_is_from": "Alexandria"}, {"formula": "U4N7", "space_group": "I4cm", "share_of_atoms": 0.157, "formation_energy_eV_per_atom": -1.659, "structure_is_from": "the Materials Project"}, {"formula": "Ce3UN6", "space_group": "R-3", "share_of_atoms": 0.143, "formation_energy_eV_per_atom": -1.613, "structure_is_from": "Alexandria"}], "energy_above_that_mixture_meV_per_atom": 35}, "structure": {"cell": {"a": 5.741, "b": 5.81, "c": 9.984, "beta": 124.95}, "sites": [["Ce", "4e", 0.2589, 0.0433, 0.7497], ["U", "2a", 0, 0, 0], ["Ta", "2d", 0.5, 0, 0.5], ["N", "4e", 0.1495, 0.0311, 0.2562], ["N", "4e", 0.2668, 0.698, 0.0571], ["N", "4e", 0.3561, 0.2024, 0.0544]], "relaxed_in": "r²SCAN", "before_relaxation": {"source": "a calculated one from the Alexandria database", "space_group": "P2_1/c", "cell": {"a": 5.754, "b": 5.838, "c": 10.005, "beta": 124.95}, "sites": [["Ce", "4e", 0.259, 0.0466, 0.749], ["U", "2a", 0, 0, 0], ["Ta", "2d", 0.5, 0, 0.5], ["N", "4e", 0.1461, 0.0342, 0.2558], ["N", "4e", 0.2662, 0.6964, 0.0586], ["N", "4e", 0.3594, 0.2009, 0.0564]]}}, "notes_on_the_results": {"notes": ["The states at the Fermi level are averaged over about 0.1 eV. Its bands overlap so little that this average may be what gives it most of them, so they and the Sommerfeld coefficient are only rough.", "Through its 8 N, Ce shares faces with 1 U and 1 Ta, edges with 4 Ce, 2 U and 2 Ta, and corners with 6 Ce, 1 U and 1 Ta. Through its 6 N, U shares faces with 2 Ce, edges with 4 Ce, and corners with 2 Ce and 6 Ta. Through its 6 N, Ta shares faces with 2 Ce, edges with 4 Ce, and corners with 2 Ce and 6 U.", "Any gap is under 0.05 eV, as the valence and conduction bands touch or nearly do. DFT can miss strong correlation in the 5f bands of uranium, so the real states at the Fermi level may be quite different."]}, "run_times": {"relaxation_and_ground_state": ["The learned potential PET-OMat, first guess at the structure, which DFT may not use (20 atoms): 11 s on 4 vCPUs (AMD EPYC).", "r²SCAN single point (20 atoms, 36 k-points, spin-polarised): 41 s on 4 vCPUs (Intel Xeon).", "r²SCAN single point, 21 runs: from 12 s (20 atoms, 180 k-points, light settings) to 5.6 min (80 atoms, 48 k-points, spin-polarised, light settings) on 16 vCPUs, summing to 32 min.", "r²SCAN relaxation (20 atoms, 150 k-points, spin-polarised, 9 steps): 6.7 min on 16 vCPUs (Intel Xeon).", "r²SCAN single point with band energies, 3 runs (20 atoms, 336 k-points, spin-polarised): from 31 s (bands at 15 k-points) to 2.8 min (bands at 45 k-points) on 16 vCPUs, summing to 4.9 min.", "r²SCAN single point with density of states (20 atoms, 64 k-points, 512-point k-mesh for the density of states, spin-polarised): 2.3 min on 16 vCPUs (Intel Xeon).", "r²SCAN+SOC single point with density of states (20 atoms, 64 k-points, 512-point k-mesh for the density of states): 22 min on 16 vCPUs (Intel Xeon).", "Together these used 18 vCPU-hours."]}}